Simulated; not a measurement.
{"formula": "Cs2CdI3Cl", "space_group": "Immm", "property": "electric field gradients and quadrupole couplings", "method": {"name": "r²SCAN+rVV10", "program": "our DFT code", "known_error": "In our tests on 74 crystals, 83 quadrupole couplings of various elements lay typically 10% from the measured ones, and within 25% four times in five, though small ones can be far off."}, "notes": ["The gradients are for atoms at rest. Vzz is the tensor's principal value of largest size. A coupling is the size of eQVzz/h, for the isotope's tabulated quadrupole moment Q (Stone, IAEA, INDC(NDS)-0833, 2021). A site's number counts its element's sites in the structure's order.", "Spin–orbit coupling is left out, which can move the gradients at and beside I. In our tests it moved some heavy elements' by next to nothing, and Bi's in Bi₂Se₃ by over half.", "The remaining notes are on the crystal's structure and ground state.", "The gap of a halide in r²SCAN+rVV10 is typically 25 to 35% too narrow, by our tests.", "With spin–orbit coupling a gap in r²SCAN+rVV10 is usually too narrow, so it needn't be nearer the real one than the gap without."], "values": {"sites": {"Cs": {"Vzz_1e21_V_per_m2": 0.23, "asymmetry": 0.27, "isotope": "133Cs", "quadrupole_coupling_size_MHz": 0.019, "highest_NQR_line_MHz": 0.004}, "Cd": {"Vzz_1e21_V_per_m2": -2.17, "asymmetry": 0.42}, "I1": {"Vzz_1e21_V_per_m2": 37.0, "asymmetry": 0.04, "isotope": "127I", "quadrupole_coupling_size_MHz": 615, "highest_NQR_line_MHz": 185}, "I2": {"Vzz_1e21_V_per_m2": 24.3, "asymmetry": 0.11, "isotope": "127I", "quadrupole_coupling_size_MHz": 405, "highest_NQR_line_MHz": 121}, "Cl": {"Vzz_1e21_V_per_m2": 12.3, "asymmetry": 0.11, "Vzz_axis": "along a (towards a neighbouring Cd)", "isotope": "35Cl", "quadrupole_coupling_size_MHz": 24.3, "highest_NQR_line_MHz": 12.2}}}, "structure": {"cell": {"a": 5.37, "b": 5.866, "c": 18.827}, "sites": [["Cs", "4i", 0, 0, 0.3607], ["Cd", "2a", 0, 0, 0], ["I", "2d", 0.5, 0, 0.5], ["I", "4i", 0, 0, 0.158], ["Cl", "2b", 0, 0.5, 0.5]], "relaxed_in": "r²SCAN+rVV10", "starting_structure": "a calculated one from the Alexandria database"}, "ground_state": {"method": "r²SCAN+rVV10", "program": "our DFT code", "energy_above_hull_meV_per_atom": 30, "magnetic_order": "none"}, "repeats": [{"of": "a calculation of field gradients", "report": ["Electric field gradients at Cl, by VASP in r²SCAN+rVV10, for the crystal at rest. Vzz is the tensor's principal value of largest size, in 10²¹ V/m², and η its asymmetry. C_Q is the size of eQVzz/h, for ³⁵Cl, which has spin 3/2 and Q = −81.7 mb. Every atom is held where it was in our DFT code's calculation of the field gradients.", "Cl: Vzz = +12.0 along a (towards a neighbouring Cd) and η = 0.11, so ³⁵Cl has C_Q = 23.6 MHz and its NQR line at 11.8 MHz.", "Vzz at other sites: Cs +0.27, Cd −1.86, I1 +35.8, I2 +23.6.", "Spin–orbit coupling is left out, which can move the gradients at and beside I.", "In our tests in r²SCAN, gradients of over 10²¹ V/m² differed between the two codes by 2.5% in the median, and by 14% or more at one site in ten.", "The number of sites follows from the structure, which the repeat holds, so it isn't checked."]}], "notes_on_the_results": {"notes": ["By Löwdin's projections, Cl's p orbital along the axis of Vzz holds 1.81 electrons, and the two across it 1.92 each on average. These counts move charge from anions to cations, so they compare only between sites with like neighbours, and to about 0.03 electron. In our tests an imbalance of under 0.2 electron followed the gradient poorly."]}, "run_times": {"this_property": ["Our DFT code, r²SCAN+rVV10 single point with electric field gradients (7 atoms, 147 k-points): 28 s on 4 vCPUs (Intel Xeon).", "Our DFT code, r²SCAN+rVV10 single point (7 atoms, 147 k-points): 36 s on 4 vCPUs (Intel Xeon).", "Together these used 4.3 vCPU-minutes."]}}